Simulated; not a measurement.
{"formula": "C22H20Br2N4O6S2", "space_group": "P-1", "property": "band gap", "method": {"name": "HSE06, without phonons or spin–orbit coupling, but for the values that name the coupling", "program": "dft", "known_error": ""}, "notes": ["Coordinates of k are in the reciprocal axes of the conventional cell."], "structure": {"cell": {"a": 7.79, "b": 8.273, "c": 10.315, "alpha": 98.63, "beta": 97.07, "gamma": 113.65}, "sites": [["C", "2i", 0.043, 0.4978, 0.441], ["C", "2i", 0.077, 0.6321, 0.3665], ["C", "2i", 0.0948, 0.3589, 0.3957], ["C", "2i", 0.154, 0.6244, 0.2544], ["C", "2i", 0.1701, 0.3543, 0.2823], ["C", "2i", 0.2893, 0.8723, 0.856], ["C", "2i", 0.322, 0.9771, 0.7594], ["C", "2i", 0.3337, 0.725, 0.8462], ["C", "2i", 0.4108, 0.9379, 0.6575], ["C", "2i", 0.4164, 0.6845, 0.7414], ["C", "2i", 0.4595, 0.7933, 0.6487], ["H", "2i", 0.0422, 0.7451, 0.3928], ["H", "2i", 0.0776, 0.2501, 0.4467], ["H", "2i", 0.18, 0.7225, 0.1923], ["H", "2i", 0.2058, 0.2469, 0.2407], ["H", "2i", 0.2888, 0.3004, 0.9634], ["H", "2i", 0.3007, 0.6408, 0.9191], ["H", "2i", 0.4358, 0.0212, 0.5841], ["H", "2i", 0.4446, 0.5658, 0.7324], ["H", "2i", 0.4901, 0.382, 0.8887], ["H", "2i", 0.4738, 0.2367, 0.4323], ["O", "2i", 0.0377, 0.0695, 0.7501], ["O", "2i", 0.2678, 0.478, 0.1036], ["O", "2i", 0.3031, 0.2194, 0.636], ["N", "2i", 0.1993, 0.4858, 0.2121], ["N", "2i", 0.3444, 0.3098, 0.879], ["S", "2i", 0.2399, 0.1485, 0.7499], ["Br", "2i", 0.1774, 0.9201, 0.0015]], "relaxed_in": "r²SCAN+rVV10", "starting_structure": "a measured one from the Crystallography Open Database"}, "values": {"band_gap_eV": 3.27, "gap_type": "indirect, but nearly direct", "valence_top_at": "Γ", "conduction_bottom_at": "zone-boundary point k = (0.5, 0, −0.5)", "least_direct_gap_eV": 3.3, "least_direct_gap_at": "zone-boundary point k = (0.5, 0, −0.5)", "band_gap_with_spin_orbit_eV": 3.27}, "ground_state": {"method": "r²SCAN+rVV10", "program": "dft", "energy_above_hull_meV_per_atom": 344, "band_gap_eV": 2.56, "magnetic_order": "none"}, "notes_on_the_results": {"notes": ["Spin–orbit coupling doesn't change the gap in r²SCAN on this structure, and so is taken not to change HSE06's.", "The remaining notes are on the crystal's structure and ground state.", "Its volume ends 6% smaller than in the measured structure from which it began. The calculation leaves out thermal and zero-point expansion."]}, "run_times": {"this_property": ["HSE06 single point with band energies (56 atoms, 18 k-points, bands at 7 k-points): 28 s on 32 vCPUs (Intel Xeon).", "r²SCAN single point, 2 runs (56 atoms): 11 s (18 k-points) and 25 s (75 k-points) on 16 vCPUs (Intel Xeon).", "r²SCAN single point with band energies, 2 runs (56 atoms, 18 k-points): 29 s (bands at 30 k-points) and 31 s (bands at 77 k-points) on 16 vCPUs (Intel Xeon).", "r²SCAN+SOC single point with band energies (56 atoms, 18 k-points, with a search for the band edges over many further k-points): 39 s on 16 vCPUs (Intel Xeon).", "Together these used 51 vCPU-minutes.", "Of these, the runs added for a study of the band edges with spin–orbit coupling (methods run: r²SCAN, r²SCAN+SOC) used 36 vCPU-minutes.", "A calculation may also rest on runs that weren't added for it."]}}